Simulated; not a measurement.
{"formula": "HfS3", "space_group": "Cmcm", "property": "self-trapping of a carrier as a small polaron", "of": {"carrier": "hole"}, "method": {"name": "r²SCAN+rVV10 supercell at one k-point, searched from several distortions in PBEsol, with the carrier's self-interaction avoided by taking its energy from an orbital of the distorted, neutral cell and its forces from a run with a twentieth of it, and corrected for the cell's size", "program": "VASP 6.6.1, with our DFT code for the permittivities, and pydefect 0.10.1 for the correction", "known_error": "In 34 cases in oxides and halides, of which only three were free holes, it agreed with measurement on whether a carrier traps itself."}, "notes": ["A starting distortion around a single atom was calculated for S and Hf.", "The values leave out spin–orbit coupling.", "The remaining notes are on the crystal's structure and ground state.", "The gap in r²SCAN+rVV10 is typically 20 to 30% too narrow, by our tests."], "caution": "The crystal's structure or ground state is in some doubt; see the notes after the results.", "structure": {"cell": {"a": 5.1, "b": 18.193, "c": 3.596}, "sites": [["Hf", "4c", 0, 0.1742, 0.25], ["S", "4c", 0, 0.7239, 0.25], ["S", "8g", 0.2042, 0.9111, 0.25]], "relaxed_in": "r²SCAN+rVV10", "starting_structure": "a calculated one from the Alexandria database"}, "values": {"trapping_energy_eV": 0.0}, "ground_state": {"method": "r²SCAN+rVV10", "program": "our DFT code", "energy_above_hull_meV_per_atom": 8, "magnetic_order": "none"}, "notes_on_the_results": {"notes": ["The supercell has 48 atoms, and its images lie 10.1 Å apart. In that cell, at one mean-value k-point, away from Γ, VASP relaxed six starting distortions with PBEsol, and then with r²SCAN+rVV10 the lowest that stayed localised and the likeliest that didn't. In r²SCAN+rVV10, at that k-point, the undistorted cell's highest filled orbital is 81% on S and 19% on Hf, counting only what lies within spheres about the atoms.", "No self-trapped hole was found. Held on a bonded pair of S that were 2.07 Å apart, it costs 0.21 eV more than a free hole at the valence-band top, and is on the verge of spreading out. So the trapping energy is given as 0. A large polaron, wider than the cell, isn't ruled out.", "The remaining notes are on the crystal's structure and ground state.", "The crystal lies 8 meV per atom above another structure of this formula, one from the Materials Project in space group P2_1/m."]}, "run_times": {"this_property": ["Our DFT code, r²SCAN single point, 2 runs (8 atoms): 8 s (60 k-points) and 10 s (224 k-points) on 4 vCPUs (AMD EPYC).", "Our DFT code, r²SCAN single point with band energies, 2 runs (8 atoms, 60 k-points): 6 s (bands at 4 k-points) and 10 s (bands at 68 k-points) on 4 vCPUs (AMD EPYC).", "Our DFT code, r²SCAN DFPT Γ-point phonons, permittivity and Born charges with their ground state (8 atoms, 140 k-points, 480-point k-mesh for the density and further k-points of its own for the field's response): 55 s on 16 vCPUs (AMD EPYC).", "pydefect, finite-size charge corrections, 5 runs: 3 to 7 s each on 4 vCPUs (AMD EPYC), summing to 24 s."]}}